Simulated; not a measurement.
{"formula": "Tl5AcS4", "space_group": "C2/m", "property": "orbital make-up of the electronic states", "method": {"name": "r²SCAN+rVV10, with Löwdin's projections of the states", "program": "our DFT code", "known_error": "In our tests on 61 crystals, our DFT code and VASP agreed within 0.05 eV on a centre and 1 point on a share nine times in ten, but another choice of orbitals often changes a share by 10 to 60% of itself, and typically moves a centre by 0.1 eV, or by 0.3 for an early metal's d and 0.7 for a metal's p."}, "notes": ["Our DFT code projects the states on free atoms' orbitals, made orthogonal by Löwdin's method, and our own script averages over energy, so counts and shares are approximate.", "A shell's centre is the mean energy of the middle 80% of its filled states, over all its element's atoms, and its marks are the means around their 10% and 90% points. Its count includes its share of the bonds, so a formally empty shell has one too.", "Energies are from the valence-band top, and states are counted down to −12 eV, or −17 for Tl 6s, Tl 6p, Ac 6d and S 3p. A shell may have gaps between its marks, so its centre is a mean and needn't be a level. Weight in a distant band can pull a mark far out, and the centre too.", "The shares of the highest filled and the lowest empty state are means over any states that are degenerate with them. Those within 0.3 eV can differ, since a flatter band nearby can outweigh that state.", "The rest of the states lies in shells that aren't named, such as most elements' outer s, or in no orbital, as between the atoms. Most metals' empty p shells aren't projected on, so their neighbours' counts and shares take in part of that weight.", "The d shell of Ac is wide enough to take in part of the neighbours' states, so its weight in the filled states can be too high.", "The f shell of Ac is empty in the free atom, so its count is mixed in from other states, and its weight in the filled states depends much on the projection.", "These states are calculated without spin–orbit coupling, which would split Tl 6p.", "The remaining notes are on the crystal's structure and ground state.", "Without spin–orbit coupling, a narrow gap in r²SCAN+rVV10 of a compound of Sb, Te, Hg or Tl can be too wide as well as too narrow.", "With spin–orbit coupling a gap in r²SCAN+rVV10 is usually too narrow, so it needn't be nearer the real one than the gap without."], "values": {"filled_shells": {"Tl 6s": {"electrons_per_atom": 1.7, "centre_eV": -4.76, "lower_mark_eV": -6.6, "upper_mark_eV": -1.1}, "Tl 6p": {"electrons_per_atom": 1.1, "centre_eV": null, "lower_mark_eV": null, "upper_mark_eV": -1.2}, "Ac 6d": {"electrons_per_atom": 1.8, "centre_eV": null, "lower_mark_eV": null, "upper_mark_eV": -1.2}, "Ac 5f": {"electrons_per_atom": 0.5, "centre_eV": -2.86, "lower_mark_eV": -9.1, "upper_mark_eV": -0.9}, "S 3p": {"electrons_per_atom": 4.6, "centre_eV": -2.08, "lower_mark_eV": -4.7, "upper_mark_eV": -1.0}}, "shares_within_0.3_eV_of_the_valence_band_top_percent": {"S 3p": 48, "Tl 6s": 37, "Tl 6p": 10, "Ac 6d": 3, "Ac 5f": 1, "the rest": 2}, "shares_within_0.3_eV_of_the_conduction_band_bottom_percent": {"Tl 6p": 75, "S 3p": 9, "Tl 6s": 5, "Ac 5f": 1, "Ac 6d": 1, "the rest": 9}, "shares_of_the_highest_filled_state_percent": {"S 3p": 52, "Tl 6s": 40, "Tl 6p": 6, "Ac 5f": 1, "the rest": 2}, "shares_of_the_lowest_empty_state_percent": {"Tl 6p": 78, "S 3p": 6, "Tl 6s": 3, "Ac 5f": 1, "Ac 6d": 1, "the rest": 10}}, "structure": {"cell": {"a": 18.446, "b": 4.327, "c": 8.291, "beta": 114.91}, "sites": [["Tl", "2a", 0, 0, 0], ["Tl", "4i", 0.2942, 0, 0.1878], ["Tl", "4i", 0.3467, 0, 0.7103], ["Ac", "2c", 0, 0, 0.5], ["S", "4i", 0.1669, 0, 0.5399], ["S", "4i", 0.4537, 0, 0.2282]], "relaxed_in": "r²SCAN+rVV10", "starting_structure": "a calculated one from the Alexandria database"}, "ground_state": {"method": "r²SCAN+rVV10", "program": "our DFT code", "energy_above_hull_meV_per_atom": 35, "magnetic_order": "none"}, "notes_on_the_results": {"notes": ["Part of Tl 6p lies far down, among the s bands, which pull its lower mark down to −12.0 eV, and can pull its centre too, which comes out at −3.95 eV, so neither is given as a value.", "Part of Ac 6d lies far down, among the s bands, which pull its lower mark down to −12.3 eV, and can pull its centre too, which comes out at −4.23 eV, so neither is given as a value."]}, "run_times": {"this_property": ["Our DFT code, r²SCAN+rVV10 single point with density of states (10 atoms, 196 k-points, 1,352-point k-mesh for the density of states): 78 s on 16 vCPUs (Intel Xeon)."]}}